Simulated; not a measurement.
{"formula": "CaZrS3", "space_group": "Pnma", "property": "elastic stiffness", "method": {"name": "r²SCAN, from the stresses under strains of about 1% with the atoms relaxed, at 0 K", "program": "dft", "known_error": "In our tests of r²SCAN on semiconductors and insulators without moments, the bulk modulus was typically 6% from the measured one (167 crystals), and the shear modulus 4%, mostly too high (57)."}, "notes": ["The constants are the independent ones, in Voigt's notation, with x along a and y in the plane of a and b.", "The first three moduli are a polycrystal's, as Hill's means of Reuss's and Voigt's bounds, and they give the sound speeds and the Debye temperature. The hydrostatic bulk modulus is a single crystal's, in the limit of zero pressure. The minimum conductivity is Cahill's estimate of what vibrations alone would carry in the same solid fully disordered, at high temperature, and isn't the crystal's.", "An elastically stable crystal can still have unstable vibrations.", "The remaining notes are on the crystal's structure and ground state.", "The gap in r²SCAN is typically 20 to 30% too narrow, by our tests."], "values": {"bulk_modulus_GPa": 74.7, "shear_modulus_GPa": 40.8, "young_modulus_GPa": 104, "poisson_ratio": 0.27, "elastically_stable": true, "elastic_constants_GPa": {"C11": 159, "C12": 40.0, "C13": 58.9, "C22": 147, "C23": 36.9, "C33": 106, "C44": 26.9, "C55": 47.5, "C66": 45.5}, "density_g_per_cm3": 3.39, "hydrostatic_bulk_modulus_GPa": 73.5, "bulk_modulus_bounds_GPa": [73.5, 75.9], "shear_modulus_bounds_GPa": [39.2, 42.4], "universal_anisotropy_index": 0.43, "bulk_over_shear_modulus": 1.83, "young_moduli_along_x_y_z_GPa": [124, 131, 80.4], "linear_compressibilities_along_x_y_z_per_TPa": [2.81, 4.46, 6.34], "longitudinal_sound_speed_km_per_s": 6.17, "transverse_sound_speed_km_per_s": 3.47, "mean_sound_speed_km_per_s": 3.86, "debye_temperature_K": 408, "minimum_lattice_thermal_conductivity_W_per_m_K": 0.92}, "structure": {"cell": {"a": 7.056, "b": 9.623, "c": 6.556}, "sites": [["Ca", "4c", 0.0921, 0.25, 0.4671], ["Zr", "4a", 0, 0, 0], ["S", "4c", 0.4648, 0.25, 0.6253], ["S", "8d", 0.1904, 0.5635, 0.683]], "relaxed_in": "r²SCAN", "starting_structure": "a calculated one from the Materials Project"}, "ground_state": {"method": "r²SCAN", "program": "dft", "energy_above_hull_meV_per_atom": 29, "magnetic_order": "none"}, "run_times": {"this_property": ["r²SCAN relaxation in a fixed cell for the elastic constants, 7 runs (20 atoms, 54 k-points): from 11 s (2 steps) to 29 s (4 steps) on 16 vCPUs (AMD EPYC), summing to 2.0 min."]}}